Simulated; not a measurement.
{"formula": "CsPdUS3", "space_group": "Cmcm", "property": "effective masses", "method": {"name": "r²SCAN+rVV10 without spin–orbit coupling or phonons, as the bare bands' conductivity masses, averaged over each edge's carriers at 300 K", "program": "The DFT code and BoltzTraP2 26.3.1"}, "notes": ["A carrier's mass is the harmonic mean over directions.", "The distance to the next band is the least at one k-point, among the states within 0.1 eV of the edge.", "The moments are held in their order, which a real crystal may have lost at 300 K. Another order, even of nearly the same energy, can halve or double a heavy mass.", "In reality an actinide's 5f bands are much changed by spin–orbit coupling and by correlation, which are left out, so the figures for any edge that is made of them are only a rough guide.", "The remaining notes are on the crystal's structure and ground state.", "A partly filled 5f shell has several states in r²SCAN, and a calculation can end in one that is up to 0.1 eV per atom above the lowest, with another gap and another ranking of the magnetic orders.", "The ground state's moments on uranium are the spins alone, without the orbital moments that spin–orbit coupling brings. The real moments on uranium, and their order, may be quite different, or they may vanish.", "r²SCAN puts the filled 5f levels of uranium too high and the empty ones too low, so the real gap may be much wider than r²SCAN's.", "The ground state's two gaps alone don't show whether spin–orbit coupling has inverted the bands.", "With spin–orbit coupling a gap in r²SCAN+rVV10 is usually too narrow, unless the bands are inverted, so it needn't be nearer the real one than the gap without.", "r²SCAN+rVV10 can choose the wrong magnetic order, or give one to a crystal that really has none."], "caution": "Some of these results are doubtful; see the notes after them.", "values": {"electron_mass_mₑ": 6.8, "electron_masses_by_direction_mₑ": {"along a": 2.6, "along c": 27, "along b": 41}, "electron_density_of_states_mass_mₑ": 13, "effective_density_of_conduction_states_at_300_K_per_cm3": 1.2e+21, "distance_to_the_next_conduction_band_of_its_spin_eV": 0.0, "hole_mass_mₑ": 2.2, "hole_masses_by_direction_mₑ": {"along a": 1.0, "along c": 3.5, "along b": 10}, "hole_density_of_states_mass_mₑ": 6.2, "effective_density_of_valence_states_at_300_K_per_cm3": 3.8e+20, "distance_to_the_next_valence_band_of_its_spin_eV": 0.0}, "structure": {"cell": {"a": 4.009, "b": 15.009, "c": 10.23}, "sites": [["Cs", "4c", 0, 0.2586, 0.25], ["Pd", "4c", 0, 0.5407, 0.25], ["U", "4a", 0, 0, 0], ["S", "4c", 0, 0.9489, 0.25], ["S", "8f", 0, 0.384, 0.5426]], "relaxed_in": "r²SCAN+rVV10", "starting_structure": "a calculated one from the Open Quantum Materials Database"}, "ground_state": {"method": "r²SCAN+rVV10", "program": "dft", "energy_above_hull_meV_per_atom": 0, "magnetic_order": "antiferromagnetic"}, "notes_on_the_results": {"notes": ["Two bands of one spin meet at the conduction bottom, to within 5 meV.", "The gap of these bands, 0.45 eV, is well under HSE06's, 1.06, so their edges may be other states than the real ones, or have other shapes.", "The magnetic cell is twice as large as the crystal's primitive cell. That folds the bands, so the next band can be the same one, brought from another wavevector."], "on_the_method": {"known_error": "We have no test on magnets or on bands as narrow as its electrons', whose masses depend strongly on the functional, and whose real carriers often hop as small polarons."}}, "run_times": {"this_property": ["r²SCAN+rVV10 single point with band energies, 7 runs (24 atoms, 60 k-points, spin-polarised): from 76 s (bands at 2 k-points) to 4.8 min (bands at 259 k-points) on 16 vCPUs (Intel Xeon), summing to 24 min.", "BoltzTraP2, band interpolation and Boltzmann transport (24 atoms, 26 bands, 738 irreducible k-points): 22 s on 4 vCPUs (AMD EPYC).", "Together these used 6.5 vCPU-hours."]}}